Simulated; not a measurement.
{"material": "amorphous Al₂Ti₂O₇ on 4H-SiC", "family": "amorphous insulators on GaN and silicon carbide", "design": {"channel": "4H-SiC", "host": "Ti", "guest": "Al", "share": 0.5, "nitrogen": 0}, "what": "one cell of amorphous Al₂Ti₂O₇", "formula": "Al20Ti20O70", "method": "Quenched from the melt with the learned potential PET-MAD, which also gave the vibrations, and relaxed with its cell in r²SCAN (our DFT code). The gap with vibrations is from one snapshot, so its difference from the gap at rest is noisy. A gap is at Γ. It passes over one filled level for every 20 anions, and up to as many empty ones that are spread over fewer than ten atoms. The optical permittivity is from r²SCAN in VASP.", "check_against_measurements": {"summary": "Barriers for holes were compared with 18 photoemission values from three groups, mostly of simple oxides on GaN. A change of insulator within one group's values was 0.63 eV off, against 1.03 eV for predicting no change, but among the metal oxides alone it was hardly better than predicting no change. Barriers for electrons failed the same check (1.6 eV off, no better than no change), and oxynitrides, the interface's own dipole and the other properties are unchecked.", "properties": {"barrier for holes": {"bar": "missed, with an error in a change of 0.63 eV, where 0.5 was allowed and predicting no change gives 1.03", "least_change_taken_as_resolved": "0.65 eV"}}, "failed": {"barrier for electrons": "an error in a change of 1.63 eV, against a bar of 0.50 and 1.60 for predicting no change"}}, "known_limit": "Against 12 measured cases on GaN and SiC, ten of this method's conduction edges were within about 0.8 eV, as often high as low. MgO's was about 3 eV too low, and that of an oxide of Al and Ti 1.5 eV too high. So a change in the barrier for electrons between insulators was no better than predicting none.", "caveats": ["By our own rule, a cell is partly crystallised if its cations' strongest Bragg peak is over half a perfect crystal's. Glassy ones have 0.15 to 0.4 of it, and some lie between.", "The hybrid's gaps of these glasses can miss those of real films by about 2 eV either way. Silica's is 9.9 eV against a measured 8.9 (Afanas'ev and Stesmans, 2000), and MgO's barriers on GaN are 2.3 eV for holes and 0.1 for electrons, against a measured 1.2 and 2.8 (Supardan and colleagues, 2019)."], "quench_ps": 13.8, "partly_crystallised": false, "density_g_cm3": 3.192, "optical_permittivity_zz": 3.682, "gap_ev": {"r2scan": 3.487, "hse06": 4.737, "dielectric_dependent_pbe0": 5.729, "dielectric_dependent_pbe0_with_vibrations": 5.547}, "cations": {"Al": {"anions_around": 4.65, "median_bond_angstrom": 1.82}, "Ti": {"anions_around": 5.3, "median_bond_angstrom": 1.901}}, "largest_force_left_ev_angstrom": 0.045, "structure_from_learned_potential": {"lattice_angstrom": [[11.147, 0.0, 0.0], [0.0, 11.147, 0.0], [0.0, 0.0, 11.147]], "sites_fractional": [["O", 0.0424, 0.7639, 0.77], ["Ti", 0.7727, 0.9365, 0.1063], ["O", 0.5348, 0.0263, 0.2658], ["O", 0.4696, 0.6709, 0.8469], ["O", 0.2515, 0.7141, 0.8875], ["Ti", 0.684, 0.6677, 0.078], ["Ti", 0.0306, 0.0414, 0.0375], ["Ti", 0.5475, 0.8623, 0.2932], ["Ti", 0.3177, 0.3693, 0.0563], ["O", 0.8481, 0.9625, 0.4793], ["Al", 0.3449, 0.5747, 0.5529], ["O", 0.0967, 0.1248, 0.169], ["O", 0.1618, 0.3358, 0.0542], ["O", 0.9449, 0.5432, 0.917], ["O", 0.8226, 0.8752, 0.7131], ["O", 0.5122, 0.0942, 0.0188], ["Al", 0.9592, 0.5703, 0.0735], ["O", 0.5009, 0.6417, 0.5668], ["O", 0.0357, 0.3326, 0.6449], ["O", 0.0418, 0.6118, 0.209], ["Al", 0.3031, 0.8569, 0.1536], ["Al", 0.1253, 0.037, 0.5505], ["Al", 0.3142, 0.1895, 0.812], ["O", 0.7931, 0.3337, 0.5915], ["O", 0.7474, 0.0321, 0.9768], ["O", 0.1504, 0.8687, 0.2049], ["O", 0.3924, 0.494, 0.694], ["Al", 0.7607, 0.3968, 0.0785], ["O", 0.1475, 0.4791, 0.789], ["O", 0.696, 0.0793, 0.5813], ["Ti", 0.8036, 0.2044, 0.2458], ["Al", 0.1282, 0.7742, 0.6345], ["O", 0.5631, 0.6769, 0.3172], ["O", 0.1935, 0.1747, 0.5164], ["O", 0.7471, 0.7884, 0.9766], ["Ti", 0.9785, 0.4665, 0.7872], ["O", 0.6906, 0.1913, 0.3821], ["Al", 0.4377, 0.1066, 0.1677], ["O", 0.9895, 0.0733, 0.6309], ["O", 0.7775, 0.0301, 0.2506], ["Al", 0.8496, 0.7212, 0.6425], ["O", 0.9377, 0.9173, 0.1072], ["O", 0.4428, 0.3333, 0.3663], ["O", 0.3082, 0.019, 0.198], ["Ti", 0.2808, 0.5647, 0.8022], ["Al", 0.8373, 0.0161, 0.6412], ["Al", 0.9145, 0.6179, 0.3048], ["Al", 0.7152, 0.8303, 0.8248], ["O", 0.6153, 0.8859, 0.4381], ["O", 0.3441, 0.5813, 0.3886], ["O", 0.7061, 0.693, 0.7452], ["Ti", 0.5972, 0.3299, 0.4088], ["O", 0.9088, 0.5023, 0.4075], ["Al", 0.6165, 0.6374, 0.4581], ["Ti", 0.9991, 0.2048, 0.7437], ["O", 0.1578, 0.3533, 0.2892], ["O", 0.7004, 0.5242, 0.0106], ["O", 0.9795, 0.1017, 0.8969], ["O", 0.9234, 0.4147, 0.1135], ["O", 0.988, 0.7707, 0.5504], ["O", 0.8992, 0.5615, 0.6681], ["O", 0.0208, 0.7214, 0.0258], ["O", 0.3891, 0.2535, 0.1491], ["Ti", 0.5614, 0.6103, 0.73], ["Al", 0.0284, 0.7763, 0.177], ["O", 0.2585, 0.4278, 0.5141], ["O", 0.7074, 0.3382, 0.2155], ["O", 0.3908, 0.8135, 0.2817], ["O", 0.5775, 0.2309, 0.7772], ["O", 0.1893, 0.9129, 0.6108], ["Ti", 0.3025, 0.4155, 0.3431], ["O", 0.2391, 0.6591, 0.6363], ["Al", 0.3882, 0.6796, 0.9883], ["Ti", 0.4086, 0.6377, 0.2373], ["O", 0.3993, 0.8573, 0.0203], ["O", 0.9391, 0.2512, 0.3071], ["Ti", 0.0468, 0.303, 0.1824], ["O", 0.6084, 0.4594, 0.7353], ["O", 0.9187, 0.3176, 0.847], ["O", 0.6642, 0.8323, 0.1762], ["O", 0.3526, 0.479, 0.1923], ["Ti", 0.7028, 0.0244, 0.4228], ["O", 0.5138, 0.6511, 0.0945], ["O", 0.8881, 0.1845, 0.0885], ["Al", 0.6918, 0.2234, 0.6579], ["O", 0.8103, 0.1427, 0.7539], ["Ti", 0.4652, 0.9654, 0.9144], ["O", 0.2946, 0.6951, 0.1254], ["O", 0.3567, 0.0427, 0.8302], ["O", 0.5666, 0.2918, 0.5639], ["O", 0.5846, 0.9151, 0.8242], ["O", 0.6584, 0.4807, 0.4423], ["Ti", 0.2019, 0.3022, 0.6088], ["Al", 0.1624, 0.0162, 0.2652], ["Ti", 0.1103, 0.7904, 0.9082], ["Al", 0.5487, 0.2295, 0.9328], ["O", 0.1619, 0.1999, 0.7735], ["Al", 0.9673, 0.873, 0.4312], ["O", 0.9362, 0.7795, 0.3115], ["O", 0.0835, 0.9849, 0.401], ["O", 0.3542, 0.2693, 0.6824], ["O", 0.395, 0.2828, 0.9186], ["O", 0.7604, 0.6669, 0.5165], ["Ti", 0.8153, 0.4828, 0.5349], ["Al", 0.4915, 0.3532, 0.6957], ["O", 0.1387, 0.9432, 0.9693], ["O", 0.6942, 0.2807, 0.9812], ["Ti", 0.8213, 0.1734, 0.9292], ["O", 0.8214, 0.6262, 0.1712], ["O", 0.3367, 0.5145, 0.954]]}, "structure_after_r2scan": {"lattice_angstrom": [[10.972, -0.049, 0.658], [-0.049, 11.135, -0.09], [0.658, -0.09, 11.183]], "sites_fractional": [["O", 0.047, 0.7679, 0.7923], ["Ti", 0.7904, 0.9497, 0.1069], ["O", 0.5452, 0.0458, 0.2286], ["O", 0.4631, 0.6774, 0.8403], ["O", 0.2407, 0.7216, 0.9045], ["Ti", 0.6736, 0.6603, 0.0986], ["Ti", 0.0323, 0.0498, 0.0153], ["Ti", 0.5492, 0.895, 0.281], ["Ti", 0.3154, 0.3878, 0.0579], ["O", 0.8586, 0.9286, 0.4965], ["Al", 0.3535, 0.5841, 0.5575], ["O", 0.078, 0.1123, 0.1501], ["O", 0.1587, 0.3587, 0.1033], ["O", 0.9154, 0.559, 0.9254], ["O", 0.8397, 0.8735, 0.7268], ["O", 0.4988, 0.0884, 0.9907], ["Al", 0.9371, 0.5634, 0.0824], ["O", 0.509, 0.6526, 0.5486], ["O", 0.0473, 0.3463, 0.6421], ["O", 0.0368, 0.5556, 0.2175], ["Al", 0.3093, 0.87, 0.1584], ["Al", 0.1324, 0.0443, 0.5402], ["Al", 0.3049, 0.1925, 0.8031], ["O", 0.8055, 0.3156, 0.5941], ["O", 0.7401, 0.985, 0.9538], ["O", 0.1479, 0.8751, 0.1849], ["O", 0.402, 0.5078, 0.6995], ["Al", 0.7443, 0.3737, 0.0929], ["O", 0.1369, 0.4942, 0.8048], ["O", 0.7035, 0.0665, 0.5983], ["Ti", 0.8128, 0.1815, 0.257], ["Al", 0.1313, 0.7827, 0.6479], ["O", 0.5728, 0.6601, 0.2924], ["O", 0.2153, 0.1768, 0.509], ["O", 0.7269, 0.7409, 0.9637], ["Ti", 0.9631, 0.4856, 0.7908], ["O", 0.7002, 0.1658, 0.3969], ["Al", 0.4419, 0.1215, 0.1471], ["O", 0.9888, 0.0863, 0.6243], ["O", 0.8099, 0.0033, 0.2763], ["Al", 0.8491, 0.7227, 0.6292], ["O", 0.942, 0.9044, 0.0451], ["O", 0.4471, 0.3221, 0.3638], ["O", 0.3076, 0.0372, 0.1949], ["Ti", 0.2703, 0.5802, 0.8088], ["Al", 0.8438, 0.0098, 0.6499], ["Al", 0.8937, 0.619, 0.3309], ["Al", 0.715, 0.8323, 0.8373], ["O", 0.6011, 0.9004, 0.4287], ["O", 0.3432, 0.5946, 0.3965], ["O", 0.6991, 0.7119, 0.717], ["Ti", 0.6015, 0.3139, 0.4003], ["O", 0.9081, 0.4783, 0.4051], ["Al", 0.6282, 0.6262, 0.4297], ["Ti", 0.987, 0.2222, 0.7394], ["O", 0.1627, 0.37, 0.3346], ["O", 0.6748, 0.5044, 0.0606], ["O", 0.965, 0.1302, 0.8952], ["O", 0.9014, 0.4052, 0.1141], ["O", 0.0046, 0.7604, 0.5592], ["O", 0.8859, 0.5622, 0.6608], ["O", 0.0385, 0.6945, 0.056], ["O", 0.4449, 0.2763, 0.1082], ["Ti", 0.5577, 0.6269, 0.7083], ["Al", 0.1053, 0.7145, 0.1917], ["O", 0.2803, 0.4381, 0.5306], ["O", 0.698, 0.3025, 0.2327], ["O", 0.3983, 0.8259, 0.2739], ["O", 0.5724, 0.2671, 0.7885], ["O", 0.1867, 0.9185, 0.5986], ["Ti", 0.3123, 0.4219, 0.3589], ["O", 0.247, 0.6706, 0.6527], ["Al", 0.3779, 0.6885, 0.9895], ["Ti", 0.4119, 0.6428, 0.24], ["O", 0.3895, 0.8572, 0.0141], ["O", 0.9426, 0.2545, 0.3006], ["Ti", 0.0377, 0.3844, 0.2378], ["O", 0.6301, 0.4805, 0.6785], ["O", 0.901, 0.3395, 0.8369], ["O", 0.6739, 0.8405, 0.1709], ["O", 0.3605, 0.483, 0.2008], ["Ti", 0.7247, 0.0048, 0.4407], ["O", 0.4986, 0.6653, 0.0862], ["O", 0.8377, 0.1221, 0.0931], ["Al", 0.686, 0.2163, 0.6629], ["O", 0.7992, 0.1432, 0.7608], ["Ti", 0.4499, 0.9643, 0.8913], ["O", 0.2726, 0.6967, 0.1511], ["O", 0.3623, 0.0493, 0.8009], ["O", 0.5761, 0.2795, 0.5634], ["O", 0.583, 0.9107, 0.8098], ["O", 0.659, 0.4672, 0.433], ["Ti", 0.2129, 0.3006, 0.6094], ["Al", 0.1472, 0.0231, 0.246], ["Ti", 0.0905, 0.8017, 0.9333], ["Al", 0.5211, 0.2445, 0.9476], ["O", 0.155, 0.206, 0.7623], ["Al", 0.9956, 0.8574, 0.4351], ["O", 0.9948, 0.7484, 0.3225], ["O", 0.0908, 0.9876, 0.3965], ["O", 0.3599, 0.2828, 0.6822], ["O", 0.3572, 0.2804, 0.9208], ["O", 0.7793, 0.6682, 0.4694], ["Ti", 0.8041, 0.4638, 0.5462], ["Al", 0.4993, 0.3682, 0.6869], ["O", 0.1506, 0.9603, 0.9381], ["O", 0.6833, 0.2633, 0.9903], ["Ti", 0.7911, 0.1417, 0.9283], ["O", 0.8188, 0.6318, 0.1934], ["O", 0.3275, 0.5242, 0.9634]]}, "run_times": ["r²SCAN and HSE06 on the channel's crystal in our DFT code (8 atoms): 8 s on 16 vCPUs (Intel Xeon).", "melt, quench and vibrations of the glass with PET-MAD, 6 runs (110 atoms): 818 to 1,363 s each on 4 vCPUs (Intel Xeon).", "r²SCAN relaxation of the glass in our DFT code, 6 runs (110 atoms): 114 to 442 s each on 16 vCPUs (AMD EPYC, Intel Xeon).", "levels of the glass in our DFT code, once with HSE06 and twice with dielectric-dependent PBE0, 6 runs (110 atoms): 258 to 387 s each on 16 vCPUs (AMD EPYC, Intel Xeon).", "melt and quench of the insulator on the channel with PET-MAD, 10 runs (290 atoms): 735 to 1,549 s each on 16 vCPUs (AMD EPYC, Intel Xeon).", "r²SCAN relaxation of the stack in our DFT code, 10 runs (386 atoms): 196 to 386 s each on 16 vCPUs (AMD EPYC)."]}